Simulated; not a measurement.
{"formula": "PtGeO4", "space_group": "C2/m", "property": "effective masses", "method": {"name": "r²SCAN+rVV10 without spin–orbit coupling or phonons, as the bare bands' conductivity masses, averaged over each edge's carriers at 300 K", "program": "The DFT code and BoltzTraP2 26.3.1", "known_error": "We have no test on the edges of a gap that may lie between d levels, whose masses depend strongly on the functional."}, "notes": ["The layers lie in the bc plane.", "A carrier's mass is the harmonic mean over directions.", "The distance to the next band is the least at one k-point, among the states within 0.1 eV of the edge.", "Spin–orbit coupling on its heavy atoms can change the masses markedly.", "Coordinates of k are in the reciprocal axes of the conventional cell.", "The remaining notes are on the crystal's structure and ground state.", "In our tests on compounds of Rh, Ir, Pd, Pt or Au with oxygen or a halogen, the gap in r²SCAN+rVV10 was typically 30 to 50% narrower than HSE06's, which may itself be too wide."], "structure": {"cell": {"a": 10.161, "b": 2.978, "c": 5.186, "beta": 121.25}, "sites": [["Pt", "2a", 0, 0, 0], ["Ge", "2d", 0, 0.5, 0.5], ["O", "4i", 0.1098, 0, 0.4546], ["O", "4i", 0.3899, 0, 0.0705]], "relaxed_in": "r²SCAN+rVV10", "starting_structure": "a calculated one from the Alexandria database"}, "values": {"electron_mass_mₑ": 0.7, "electron_masses_by_direction_mₑ": {"at 4° from c": 0.37, "along b": 0.89, "at 4° from the normal to the bc plane": 2.2}, "electron_mass_within_layers_mₑ": 0.53, "electron_density_of_states_mass_mₑ": 0.87, "effective_density_of_conduction_states_at_300_K_per_cm3": 2e+19, "conduction_bottom_at": "zone-boundary point k = (0, 0, 0.5)", "distance_to_the_next_conduction_band_eV": 1.15, "hole_mass_mₑ": 2.1, "hole_masses_by_direction_mₑ": {"at 14° from c": 0.98, "at 14° from the normal to the bc plane": 3.6, "along b": 9.5}, "hole_mass_within_layers_mₑ": 1.9, "hole_density_of_states_mass_mₑ": 5.0, "effective_density_of_valence_states_at_300_K_per_cm3": 2.8e+20, "valence_top_at": "near k = (0, 0.33, 0.5)", "distance_to_the_next_valence_band_eV": 0.43}, "ground_state": {"method": "r²SCAN+rVV10", "program": "dft", "energy_above_hull_meV_per_atom": 119, "magnetic_order": "none"}, "run_times": {"this_property": ["r²SCAN+rVV10 single point with band energies, 6 runs (6 atoms, 135 k-points): from 4 s (bands at 1 k-point) to 13 s (bands at 320 k-points) on 4 vCPUs (AMD EPYC), summing to 52 s.", "BoltzTraP2, band interpolation and Boltzmann transport (6 atoms, 3 bands, 736 irreducible k-points): 15 s on 4 vCPUs (AMD EPYC).", "Together these used 4.5 vCPU-minutes."]}}